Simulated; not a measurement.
{"formula": "Ca2Ir3PdSi4", "space_group": "P-4m2", "property": "electric field gradients and quadrupole couplings", "method": {"name": "r²SCAN", "program": "our DFT code", "known_error": "These runs use's own PAW data, which differ from the ground state's."}, "notes": ["The gradients are for atoms at rest. Vzz is the tensor's principal value of largest size. A coupling is the size of eQVzz/h, for the isotope's tabulated quadrupole moment Q (Stone, IAEA, INDC(NDS)-0833, 2021). A site's number counts its element's sites in the structure's order.", "Spin–orbit coupling is left out, which can move the gradients at and beside Ir. In our tests it moved some heavy elements' by next to nothing, and Bi's in Bi₂Se₃ by over half."], "caution": "Some of these results are doubtful; see the notes after them.", "values": {"sites": {"Ca": {"Vzz_1e21_V_per_m2": 1.75, "asymmetry": 0.24, "isotope": "43Ca", "quadrupole_coupling_size_MHz": 1.72, "highest_NQR_line_MHz": 0.367}, "Ir1": {"Vzz_1e21_V_per_m2": 3.83, "asymmetry": 0.0, "Vzz_axis": "along c", "isotope": "191Ir", "quadrupole_coupling_size_MHz": 75.6, "highest_NQR_line_MHz": 37.8}, "Ir2": {"Vzz_1e21_V_per_m2": -8.77, "asymmetry": 0.31, "Vzz_axis": "along c (towards a neighbouring Si)", "isotope": "191Ir", "quadrupole_coupling_size_MHz": 173, "highest_NQR_line_MHz": 87.9}, "Pd": {"Vzz_1e21_V_per_m2": 6.24, "asymmetry": 0.0, "isotope": "105Pd", "quadrupole_coupling_size_MHz": 99.5, "highest_NQR_line_MHz": 29.9}, "Si1": {"Vzz_1e21_V_per_m2": -1.99, "asymmetry": 0.0}, "Si2": {"Vzz_1e21_V_per_m2": -2.3, "asymmetry": 0.0}, "Si3": {"Vzz_1e21_V_per_m2": -2.58, "asymmetry": 0.89}}}, "structure": {"cell": {"a": 4.117, "c": 9.951}, "sites": [["Ca", "2g", 0, 0.5, 0.2552], ["Ir", "1a", 0, 0, 0], ["Ir", "2g", 0, 0.5, 0.6281], ["Pd", "1b", 0.5, 0.5, 0], ["Si", "1c", 0.5, 0.5, 0.5], ["Si", "1d", 0, 0, 0.5], ["Si", "2g", 0, 0.5, 0.8683]], "relaxed_in": "r²SCAN", "starting_structure": "a calculated one from the Alexandria database"}, "ground_state": {"method": "r²SCAN", "program": "our DFT code", "energy_above_hull_meV_per_atom": 63, "magnetic_order": "none"}, "notes_on_the_results": {"notes": ["By Löwdin's projections in our DFT code, Ir1's d orbitals hold 8.14 electrons, and dxy + dx²−y² − (dxz + dyz)/2 − dz² is −0.17, with z along the axis of Vzz; Ir2's d orbitals hold 8.18 electrons, and dxy + dx²−y² − (dxz + dyz)/2 − dz² is +0.03, with z along the axis of Vzz. These counts move charge from anions to cations, so they compare only between sites with like neighbours, and to about 0.03 electron. A positive imbalance makes Vzz more positive, but uneven p orbitals, which aren't counted, often outweigh it.", "The gradient at Pd is what is left of large parts that cancel. In our repeats of gradients over 0.3 × 10²¹ V/m² that passed our other checks, our DFT code's and VASP's sizes differed by over a quarter at 3 of 36 sites of Pd.", "The gradient at Ir1 and Ir2 is less sure than the known error says.", "At Ca, Pd, Si1, Si2 and Si3, a coarser mesh of k-points may change the gradient by up to a quarter, or by 0.04 × 10²¹ V/m² where it is small.", "Where the asymmetry is near 1, Vzz's sign and axis say little."]}, "run_times": {"this_property": ["Our DFT code, r²SCAN single point with electric field gradients (10 atoms, 2,352 k-points): 96 s on 4 vCPUs (Intel Xeon).", "Our DFT code, r²SCAN single point with electric field gradients on a coarser k-mesh as a check (10 atoms, 1,152 k-points): 70 s on 4 vCPUs (Intel Xeon).", "Our DFT code, r²SCAN single point (10 atoms, 576 k-points): 29 s on 4 vCPUs (AMD EPYC).", "Together these used 13 vCPU-minutes."]}}